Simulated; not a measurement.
{"formula": "Mg4Pt2In3", "space_group": "C2/m", "property": "electric field gradients and quadrupole couplings", "method": {"name": "r²SCAN", "program": "dft", "known_error": "These runs use's own PAW data, which differ from the ground state's."}, "notes": ["The gradients are for atoms at rest. Vzz is the tensor's principal value of largest size. A coupling is the size of eQVzz/h, for the isotope's tabulated quadrupole moment Q (Stone, IAEA, INDC(NDS)-0833, 2021). A site's number counts its element's sites in the structure's order.", "Spin–orbit coupling is left out, which can move the gradients at and beside Pt and In. In our tests it moved some heavy elements' by next to nothing, and Bi's in Bi₂Se₃ by over half.", "We haven't compared a gradient at Pt with measurement, so the known error doesn't cover it."], "caution": "Some of these results are doubtful; see the notes after them.", "structure": {"cell": {"a": 14.142, "b": 4.527, "c": 5.716, "beta": 99.57}, "sites": [["Mg", "4i", 0.2119, 0, 0.1645], ["Mg", "4i", 0.4182, 0, 0.6458], ["Pt", "4i", 0.396, 0, 0.1099], ["In", "2a", 0, 0, 0], ["In", "4i", 0.1505, 0, 0.6473]], "relaxed_in": "r²SCAN", "starting_structure": "a calculated one from the Alexandria database"}, "values": {"sites": {"Mg1": {"Vzz_1e21_V_per_m2": -1.31, "asymmetry": 0.56, "isotope": "25Mg", "quadrupole_coupling_size_MHz": 6.3, "highest_NQR_line_MHz": 1.79}, "Mg2": {"Vzz_1e21_V_per_m2": -1.55, "asymmetry": 0.38, "isotope": "25Mg", "quadrupole_coupling_size_MHz": 7.45, "highest_NQR_line_MHz": 2.18}, "Pt": {"Vzz_1e21_V_per_m2": -7.65, "asymmetry": 0.61, "Vzz_axis": "along b"}, "In1": {"Vzz_1e21_V_per_m2": 20.4, "asymmetry": 0.71, "isotope": "115In", "quadrupole_coupling_size_MHz": 381, "highest_NQR_line_MHz": 60.8}, "In2": {"Vzz_1e21_V_per_m2": 20.2, "asymmetry": 0.18, "isotope": "115In", "quadrupole_coupling_size_MHz": 377, "highest_NQR_line_MHz": 62.7}}}, "ground_state": {"method": "r²SCAN", "program": "dft", "energy_above_hull_meV_per_atom": 58, "magnetic_order": "none"}, "notes_on_the_results": {"notes": ["By Löwdin's projections in the DFT code, Pt's d orbitals hold 9.28 electrons, and dxy + dx²−y² − (dxz + dyz)/2 − dz² is +0.09, with z along the axis of Vzz. These counts move charge from anions to cations, so they compare only between sites with like neighbours, and to about 0.03 electron. A positive imbalance makes Vzz more positive, but uneven p orbitals, which aren't counted, often outweigh it.", "The gradient at Pt is what is left of large parts that cancel.", "At Mg1, Mg2, In1 and In2, a coarser mesh of k-points may change the gradient by up to a quarter, or by 0.04 × 10²¹ V/m² where it is small."]}, "run_times": {"this_property": ["r²SCAN single point with electric field gradients (9 atoms, 2,376 k-points): 33 s on 16 vCPUs (Intel Xeon).", "r²SCAN single point with electric field gradients on a coarser k-mesh as a check (9 atoms, 1,152 k-points): 2.0 min on 4 vCPUs (Intel Xeon).", "r²SCAN single point (9 atoms, 540 k-points): 16 s on 16 vCPUs (AMD EPYC).", "Together these used 21 vCPU-minutes."]}}